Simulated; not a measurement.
{"formula": "GaBi", "space_group": "F-43m", "property": "optical response and colour of a metal", "method": {"name": "r²SCAN+rVV10", "program": "dft", "known_error": "In our tests on 21 metals, its reflectance near 633 nm missed the measured one by 4 percentage points in the median, but by 19 to 28 in copper, TiN and AuAl₂, and in an earlier test by 38 in VN."}, "notes": ["The spectrum is that of independent particles, without local fields or spin–orbit coupling. The free electrons' damping isn't calculated, but taken as 0.1 eV. The transitions between bands are smeared by 0.1 eV, and their lifetimes, which would smooth peaks and dips, are left out.", "A reflectance is a flat surface's at normal incidence, and the colour is that of its mirror reflection in daylight. They and ε are means over polarisations. The film is free-standing and has that mean ε, and the sunlight is AM1.5G. The sphere is far smaller than the wavelength, and a value for a range is a mean over photon energy. The dip is the lowest clear local minimum from 390 to 750 nm, and its place is only rough."], "caution": "Some of these results are doubtful; see the notes after them.", "values": {"unscreened_plasma_energy_of_free_electrons_eV": null, "lowest_plasmon_eV": null, "interband_onset_eV": null, "reflectance_percent": {"450 nm": 39, "550 nm": 39, "633 nm": 43, "650 nm": 44}, "permittivity_at_633_nm": {"ε1": 6.4, "ε2": 14}, "dip_in_reflectance": {"wavelength_nm": 480, "reflectance_percent": 38}, "interband_ε2": {"0.5 eV": 6.4, "0.75 eV": 10, "1 eV": 23, "1.25 eV": 26, "1.5 eV": 21, "2 eV": 14, "3 eV": 16, "5 eV": 9.6}, "colour_CIELAB": {"L*": 69, "a*": 3, "b*": 0, "C*": 3}, "sunlight_absorbed_by_an_opaque_piece_percent": 54, "daylight_through_a_10_nm_film_percent": 34, "absorption_of_a_small_sphere_in_water_um2_per_um3": {"400 to 700 nm": 10, "700 to 1350 nm": 4.4}, "mean_interband_ε2_from_800_to_2500_nm": 18}, "structure": {"cell": {"a": 6.318}, "sites": [["Ga", "4a", 0, 0, 0], ["Bi", "4c", 0.25, 0.25, 0.25]], "relaxed_in": "r²SCAN+rVV10", "starting_structure": "a calculated one from the Materials Project"}, "ground_state": {"method": "r²SCAN+rVV10", "program": "dft", "energy_above_hull_meV_per_atom": 5, "magnetic_order": "none"}, "notes_on_the_results": {"notes": ["In this method it is a semimetal, whose few free carriers depend on how the Fermi level is smeared. Their plasma energy comes out about 1.1 eV, which is too rough to count as a value, and the plasmon gets none either.", "Up to 8 eV, the mean ε₂ of the transitions between bands has local peaks of 27 at 1.2 eV and 29 at 3.6 eV. It is already over 1 at 0.3 eV, the lowest energy that is looked at, so no onset is given.", "Between 0.5 and 5 eV, a small sphere of it in water absorbs with its most prominent peak at 4.83 eV, where its cross-section for each volume is 66 μm² per μm³ and ε is −3.7 + 7.9i. The sphere's plasmon needs ε₁ near −3.5 and a small ε₂.", "The remaining notes are on the crystal's structure and ground state.", "Only estimates put some other structures of this formula higher, so one may still be lower. They rest partly on a stored DFT result in the DFT code's r²SCAN, shifted by a fit to the scale of the DFT code's r²SCAN+rVV10, and partly on a structure that a learned potential relaxed, and DFT didn't.", "The ground state's bands, in r²SCAN+rVV10, touch or overlap only slightly, and that functional can close a real gap.", "Spin–orbit coupling takes the ground state's density of states at the Fermi level from 0.05 to 0.10 per eV per atom."]}, "run_times": {"this_property": ["r²SCAN+rVV10 single point with independent-particle optics (2 atoms, 1,024 k-points, 18 empty bands): 20 s on 4 vCPUs (AMD EPYC)."]}}